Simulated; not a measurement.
{"formula": "ScMg", "space_group": "Pm-3m", "property": "optical response and colour of a metal", "method": {"name": "r²SCAN", "program": "dft", "known_error": "In our tests on 21 metals, its reflectance near 633 nm missed the measured one by 4 percentage points in the median, but by 19 to 28 in copper, TiN and AuAl₂, and in an earlier test by 38 in VN."}, "notes": ["The spectrum is that of independent particles, without local fields or spin–orbit coupling. The free electrons' damping isn't calculated, but taken as 0.1 eV. The transitions between bands are smeared by 0.1 eV, and their lifetimes, which would smooth peaks and dips, are left out.", "A reflectance is a flat surface's at normal incidence, and the colour is that of its mirror reflection in daylight. They and ε are means over polarisations. The film is free-standing and has that mean ε, and the sunlight is AM1.5G. The sphere is far smaller than the wavelength, and a value for a range is a mean over photon energy.", "These are the figures of the magnetic order that is given, and can change much with that order. The plasma energy and colour can be far off if the moments are false. Its magnetic order, with its orbitals, has less symmetry than the structure, and so adds to any difference between polarisations. Domains, or warmth, would average that part out.", "The lowest plasmon is taken as the first energy at which ε₁ rises through zero with an ε₂ under 2, or under 5 if that zero is sharp. The strongest peak of energy loss can lie far higher. Over 8 eV ε₁ often grazes zero, so the plasmon can be many eV wide, and another zero could have counted. Its energy hasn't been tested against measurement."], "caution": "The crystal's structure or ground state is in some doubt; see the notes after the results.", "values": {"unscreened_plasma_energy_of_free_electrons_eV": 4.09, "lowest_plasmon_eV": 11.79, "interband_onset_eV": null, "reflectance_percent": {"450 nm": 55, "550 nm": 58, "633 nm": 55, "650 nm": 55}, "permittivity_at_633_nm": {"ε1": -3.2, "ε2": 18}, "interband_ε2": {"0.5 eV": 31, "0.75 eV": 21, "1 eV": 15, "1.25 eV": 19, "1.5 eV": 21, "2 eV": 17, "3 eV": 6.9, "5 eV": 6.2}, "plasmonic_quality_−ε1/ε2_at_633_nm": 0.18, "colour_CIELAB": {"L*": 81, "a*": -4, "b*": 1, "C*": 5}, "sunlight_absorbed_by_an_opaque_piece_percent": 42, "daylight_through_a_10_nm_film_percent": 27, "width_of_hyperbolic_range_eV": null, "absorption_of_a_small_sphere_in_water_um2_per_um3": {"400 to 700 nm": 24, "700 to 1350 nm": 7.1}, "mean_interband_ε2_from_800_to_2500_nm": 21}, "structure": {"cell": {"a": 3.598}, "sites": [["Sc", "1a", 0, 0, 0], ["Mg", "1b", 0.5, 0.5, 0.5]], "relaxed_in": "r²SCAN", "starting_structure": "a calculated one from the Open Quantum Materials Database"}, "ground_state": {"method": "r²SCAN", "program": "dft", "energy_above_hull_meV_per_atom": 0, "magnetic_order": "antiferromagnetic", "kind_of_order_is_decided_in_this_method": false}, "notes_on_the_results": {"notes": ["The mean ε₁ first rises through zero at 1.13 eV, but with an ε₂ of 17 that is too damped to count as a plasmon. The lowest zero that is sharp, or has little loss, is the plasmon at 11.79 eV.", "Up to 8 eV, the mean ε₂ of the transitions between bands has local peaks of 21 at 1.5 eV, 9.2 at 4.6 eV and 13 at 5.3 eV. It is already over 1 at 0.3 eV, the lowest energy that is looked at, so no onset is given. A clear window, in which it stays under 1 just above the plasmon, is looked for only where the plasmon lies under 5 eV.", "Between 0.5 and 5 eV, a small sphere of it in water absorbs with its most prominent peak at 3.37 eV, where its cross-section for each volume is 80 μm² per μm³ and ε is −2.7 + 4.3i for the polarisation that absorbs most. The sphere's plasmon needs ε₁ near −3.5 and a small ε₂.", "From 3.68 eV to 3.89 eV, ε₁ is negative for one polarisation and positive for another, and that is the widest of several such stretches. But to count as hyperbolic it has to be larger in size than ε₂ in both, and no such range is 0.05 eV wide. Within that stretch it comes nearest at 3.78 eV, where ε is −0.37 + 4.1i along b and 0.37 + 4.2i along c.", "The order of its spins splits polarisations that the structure makes alike, so its contrast between polarisations and any hyperbolic range may owe something to that order, and aren't given as values.", "The remaining notes are on the crystal's structure and ground state.", "The crystal's relaxation began in space group Pmma with 4 atoms in the primitive cell, and ended within 0.03 Å of the higher symmetry of space group Pm-3m.", "The magnetic order is undecided, since the lowest states are too close to rank with confidence. DFT often gives a metal weak moments that the real one lacks, so this one's may not be real.", "In its magnetic order, a distortion strains the crystal by up to 0.7%, which is averaged out in the structure that is given."]}, "run_times": {"this_property": ["r²SCAN single point with independent-particle optics (4 atoms, 2,250 k-points, 60 bands, k·p interpolation between the k-points, spin-polarised): 44 s on 16 vCPUs (Intel Xeon)."]}}